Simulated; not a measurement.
{"formula": "Sr6YFe(BO3)6", "space_group": "R-3", "property": "vacancy", "of": {"defect": "Sr vacancy", "charge": 0}, "method": {"name": "r²SCAN+U (U = 2.5 eV on Fe) supercell, relaxed in a fixed cell", "program": "dft", "known_error": ""}, "notes": ["It is in a ferromagnetic supercell of 128 atoms that repeats every 12.2 Å.", "In the compound the chemical potential of Sr is at most its element's, and wherever it is lower, the vacancy costs less by as much.", "Only the neutral defect was calculated, though in a crystal with a gap a charged one may cost less.", "The remaining notes are on the crystal's structure and ground state.", "In our tests on oxides, the gap in r²SCAN with a U missed measured ones by 0.5 eV on average, and was about as often too wide as too narrow.", "r²SCAN+U can choose the wrong magnetic order, or give one to a crystal that really has none."], "caution": "Some of these results are doubtful; see the notes after them.", "values": {"formation_energy_with_its_atom_put_in_its_element_eV": 10.11, "element_as": "fcc Sr (space group Fm-3m, ferromagnetic in r²SCAN, unlike the real metal; the moments lower that metal by about 8 meV per Sr atom)", "change_of_net_moment_muB": -2.0}, "structure": {"cell": {"a": 12.202, "c": 9.182}, "sites": [["Sr", "18f", 0.043, 0.4714, 0.3062], ["Y", "3a", 0, 0, 0], ["Fe", "3b", 0, 0, 0.5], ["B", "18f", 0.0574, 0.1939, 0.2403], ["O", "18f", 0.0055, 0.263, 0.1904], ["O", "18f", 0.0341, 0.872, 0.1496], ["O", "18f", 0.0461, 0.1596, 0.386]], "relaxed_in": "r²SCAN+U (U = 2.5 eV on Fe)", "starting_structure": "a calculated one from the Materials Cloud three-dimensional crystals database, as copied in the data set Massive Atomic Diversity"}, "ground_state": {"method": "r²SCAN+U", "program": "dft", "energy_above_hull_meV_per_atom": 0, "magnetic_order": "ferromagnetic", "kind_of_order_is_decided_in_this_method": false}, "notes_on_the_results": {"notes": ["Relaxing moves the nearest atoms: 9 O by 0.04 to 0.25 Å outwards; 2 B by 0.02 Å outwards.", "The crystal's gap in r²SCAN+U is 2.71 eV, and the vacancy leaves 2.0 empty states about 0.1 eV above the valence band. Further empty levels lie down to about 0.2 eV under the conduction band, and its filled levels lie up to about 0.1 eV above the valence band.", "If Sr's charge in the crystal is +2, as was assumed, its vacancy leaves two holes. A U can hold them on single atoms, so relaxations were started with them on chosen atoms, and with none chosen. In the lowest, no single atom with a U takes up much of them. Every start ended in that state. No start put a lone hole on a single anion. Other placements may be lower.", "A learned potential (PET-OMat) gave DFT its first guess, and found no other low minimum by pushing the atoms around this vacancy. Two further starting structures for DFT had a new bond between two of the vacancy's anions. Those gave no clearly lower form.", "The remaining notes are on the crystal's structure and ground state.", "The magnetic order is undecided, since the lowest states are too close to rank with confidence. The spins lie 7.7 Å or more apart and hardly couple, so they would be paramagnetic at all but the lowest temperatures."]}, "run_times": {"this_property": ["The learned potential PET-OMat, relaxations of a supercell with a vacancy (127 atoms, 1 defect position): 2.2 min on 16 vCPUs (AMD EPYC).", "r²SCAN+U relaxation in a fixed cell, 10 runs (4 k-points, spin-polarised): from 1.9 min (128 atoms, 5 steps) to 6.3 min (127 atoms, 15 steps) on 16 vCPUs (Intel Xeon), summing to 40 min.", "r²SCAN+U single point (32 atoms, 16 k-points, spin-polarised): 23 s on 4 vCPUs (Intel Xeon).", "r²SCAN+U single point, 2 runs (spin-polarised): 14 s (32 atoms, 4×4×4 k-mesh) and 4.4 min (127 atoms, 16 k-points) on 16 vCPUs (Intel Xeon).", "Together these used 13 vCPU-hours.", "Its runs, timed or not, include those on the perfect crystal, but not any shared ones behind its element's energy."]}}